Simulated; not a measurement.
{"formula": "C6H7BrO3", "space_group": "P2_12_12_1", "property": "point defect", "of": {"defect": "Cl on O's site", "site_is_one_of": [["O", "4a", 0.0158, 0.6733, 0.132], ["O", "4a", 0.1795, 0.5268, 0.7352], ["O", "4a", 0.2369, 0.6296, 0.9536]]}, "method": {"name": "DD-RSH-CAM supercell at one k-point, with the atoms held where r²SCAN+rVV10 left them after a search in PBEsol, and corrected for its size", "program": "VASP 6.6.1, with our DFT code for the band gap and the permittivities, and pydefect 0.10.1 for the correction", "known_error": "Seventeen donors' levels were 0.19 eV from measured ones on average, but the six deeper than 0.1 eV were 0.4 off and the worst 1.7."}, "notes": ["Charges from +1 to −1 were calculated, in a supercell of 136 atoms whose images lie 10.5 Å apart. There, at one mean-value k-point, away from Γ, VASP relaxed 14 defect structures with PBEsol, and then, with r²SCAN+rVV10, the best at each charge that the defect held. A relaxation stops, often at its first step in the second functional, once it is predicted to gain under 4 meV more in the first or 8 meV in the second, and that gain is counted. One that runs out of steps may have up to 50 meV left. The size correction (after Kumagai and Oba) uses a static permittivity of 3.1 to 4.1 by axis.", "In our tests on nine oxides of Zn, Cd or main-group metals, DD-RSH-CAM's gap was always wider than the measured one, by 0.7 eV on average. So this gap may be too wide, and levels may lie nearer one edge or both than is given.", "The remaining notes are on the crystal's structure and ground state.", "In a crystal of molecules, the gap in r²SCAN+rVV10 was typically 35 to 45% narrower than by G₀W₀ in our tests."], "caution": "Some of these results are doubtful; see the notes after them.", "values": {"host_band_gap_eV": 7.3, "stable_charges": [1, 0, -1], "transition_levels": [{"charges": "+1/0", "above_valence_band_eV": 2.21, "below_conduction_band_eV": 5.09}, {"charges": "0/-1", "above_valence_band_eV": 3.47, "below_conduction_band_eV": 3.83}]}, "structure": {"cell": {"a": 6.341, "b": 8.372, "c": 12.366}, "sites": [["C", "4a", 0.0235, 0.1794, 0.1755], ["C", "4a", 0.0422, 0.5949, 0.4089], ["C", "4a", 0.1025, 0.4437, 0.8282], ["C", "4a", 0.1147, 0.7229, 0.2307], ["C", "4a", 0.1725, 0.3553, 0.7331], ["C", "4a", 0.2374, 0.4643, 0.9278], ["H", "4a", 0.0653, 0.9589, 0.6573], ["H", "4a", 0.0922, 0.2513, 0.3917], ["H", "4a", 0.0552, 0.3065, 0.6779], ["H", "4a", 0.1363, 0.8533, 0.23], ["H", "4a", 0.1842, 0.2231, 0.1806], ["H", "4a", 0.1672, 0.3969, 0.9949], ["H", "4a", 0.1613, 0.6483, 0.0226], ["O", "4a", 0.0158, 0.6733, 0.132], ["O", "4a", 0.1795, 0.5268, 0.7352], ["O", "4a", 0.2369, 0.6296, 0.9536], ["Br", "4a", 0.1533, 0.0412, 0.9791]], "relaxed_in": "r²SCAN+rVV10", "starting_structure": "a measured one from the Crystallography Open Database"}, "ground_state": {"method": "r²SCAN+rVV10", "program": "our DFT code", "energy_above_hull_meV_per_atom": 347, "magnetic_order": "none"}, "notes_on_the_results": {"notes": ["VASP then ran DD-RSH-CAM on three of the defect's structures and on the perfect cell, with the atoms held. Those are the states that were stable in r²SCAN or might become so, and the hybrid hasn't tested any other charge. The valence-band top is the perfect cell's highest level, moved by r²SCAN's step from its k-point to the true top, and the gap of 7.3 eV is DD-RSH-CAM's by our DFT code. DD-RSH-CAM's share of exact exchange falls from 100% at short range to 36% at long range, which is the inverse of the crystal's electronic permittivity, and is half way between at 0.4 Å.", "As the Fermi level rises through the gap, the defect's charge goes from +1 to 0, then −1. (+1/0) lies 2.21 eV above the valence-band top and 5.09 eV below the conduction-band bottom. (0/−1) lies 3.47 eV above the valence-band top and 3.83 eV below the conduction-band bottom.", "Counting from the valence-band top, the study from r²SCAN+rVV10's energies, in HSE06's gap of 5.4 eV, has (+1/0) at 1.04 eV; (0/−1) at 2.35 eV. That puts (+1/0) 4.33 eV and (0/−1) 3.01 eV below HSE06's conduction-band bottom.", "At a charge of +1, it has 2 C at 1.90 Å, where O had 2 C at 1.43 Å, and lies 0.6 Å off the site, and 2 H atoms have moved 1.0 to 1.1 Å away from the defect's site. At a charge of 0, with one unpaired electron and 61% of the atoms' spin on one C, it has 1 C at 1.87 Å, where O had 2 C at 1.43 Å (of which 1 C is now 2.64 Å away), and lies 0.4 Å off the site, and one H atom has moved 1.1 Å away from the defect's site. At a charge of −1, it has 3 H at 2.01 to 2.41 Å, where O had 2 C at 1.43 Å (of which 2 C are now 3.27 to 3.74 Å away), and lies 2.5 Å off the site, and one O atom has moved 1.7 Å off its site.", "At a charge of −1, DD-RSH-CAM leaves a force of 1.8 eV/Å, net of any in the perfect cell, on an atom, so that state might gain up to some tenths of an eV by relaxing.", "At a charge of +1 at least one starting structure didn't settle, or rearranged the whole cell, and is left out. It didn't settle on every site, so a lower one may have been missed.", "At a charge of −1 it has moved so far that it is really an interstitial beside a vacancy. Only the nearest neighbours are listed, so longer bonds may be left out.", "The remaining notes are on the crystal's structure and ground state.", "Its volume ends 5% smaller than in the measured structure from which it began. The calculation leaves out thermal and zero-point expansion."]}, "run_times": {"this_property": ["Our DFT code, r²SCAN DFPT permittivity and Born charges with their ground state (68 atoms, 18 k-points, further k-points of its own for the field's response): 32 s on 16 vCPUs (Intel Xeon).", "Our DFT code, RPA@r²SCAN dielectric matrix at one q-point with its ground state (68 atoms, 2 k-points, 2,738 empty bands, 100 eV screening cutoff): 4.9 min on 16 vCPUs (Intel Xeon).", "Our DFT code, DD-RSH-CAM single point (68 atoms, 12 k-points): 1.8 min on 32 vCPUs (Intel Xeon).", "Our DFT code, r²SCAN single point, 2 runs (68 atoms): 13 s (18 k-points) and 17 s (72 k-points) on 16 vCPUs.", "Our DFT code, r²SCAN single point with band energies, 3 runs (68 atoms): from 9 s (18 k-points, bands at 4 k-points) to 26 s (18 k-points, bands at 36 k-points) on 16 vCPUs (AMD EPYC), summing to 53 s.", "Our DFT code, HSE06 single point (68 atoms, 12 k-points): 82 s on 32 vCPUs (Intel Xeon).", "Our DFT code, r²SCAN DFPT Γ-point phonons, permittivity and Born charges with their ground state (68 atoms, 18 k-points, further k-points of its own for the field's response): 2.6 min on 16 vCPUs (AMD EPYC).", "pydefect, finite-size charge corrections, 17 runs: 2 to 4 s each on 4 vCPUs, summing to 39 s.", "Its runs, timed or not, include those on the perfect crystal, and the semilocal search for the defect's structures."]}}